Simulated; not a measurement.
{"formula": "Ti6Co16Si7", "space_group": "Fm-3m", "property": "phonon spectrum", "method": {"name": "harmonic phonons by finite displacements in r²SCAN", "program": "The DFT code for the forces and phonopy 4.13 for the interpolation, with our own scripts for the force constants and sums", "known_error": "In our tests on crystals that r²SCAN makes magnetic metals, the highest optical frequency at Γ, without any longitudinal shift, was typically 4% from the measured one and at worst 19% (12 crystals), but it gave a stable ferromagnet (hcp Co) a large imaginary mode in two programs."}, "notes": ["The force constants are from frozen waves at 3 distinct wavevectors, on a superlattice that is at least 15 Å across.", "The k-mesh stands for a supercell 47 Å across, and not the 48 or more that we aim at in a metal, to keep within our limits on one calculation's memory and time.", "The electrons are smeared by 0.15 eV, which weakens any anomaly that comes from the Fermi surface.", "The sums over the modes are given whether or not the crystal survives to each temperature, and leave out anharmonicity, thermal expansion, the electrons' part and the spins' part.", "The k-points can move a metal's low modes far: in our tests a denser mesh raised one by half in one metal, and made a large imaginary one real in another.", "The spectrum is that of this magnetic state, and weak moments that the real metal lacks could hide an instability.", "An instability that the Fermi surface causes between the calculated wavevectors could be missed, as could a weak one to a uniform strain.", "The Debye temperature is that of a Debye spectrum with the same mean frequency, and can lie far from the usual one, which rests on the sound waves.", "The dispersion's lines are in the reciprocal axes of the conventional cell, and run from Γ up to the wave that doubles the primitive cell. A point with * is interpolated, which is least sure for the lowest branches, and can make a real mode imaginary.", "The remaining notes are on the crystal's structure and ground state.", "r²SCAN puts the magnetic metals Cr, Fe and Co too low in energy beside many of their compounds, so one that has been made can seem unstable, most of all where that element is among its competing phases.", "r²SCAN can give a metal moments that are too large, or that the real one lacks, and can choose the wrong order."], "values": {"has_imaginary_modes": false, "highest_frequency_cm-1": 505, "optical_frequencies_at_gamma_cm-1": [142, 142, 161, 161, 161, 162, 162, 162, 165, 165, 165, 167, 167, 167, 169, 169, 169, 175, 178, 178, 193, 193, 193, 207, 207, 207, 207, 207, 207, 210, 210, 210, 210, 210, 219, 219, 219, 226, 226, 226, 226, 226, 240, 240, 240, 246, 246, 246, 247, 247, 247, 258, 265, 265, 265, 288, 291, 317, 317, 317, 317, 317, 321, 321, 321, 321, 330, 330, 330, 362, 362, 362, 387, 387, 387, 418, 418, 418, 464, 494, 494, 494, 505, 505], "frequencies_at_zone_boundary_cm-1": {"L": [100, 100, 108, 108, 140, 142, 147, 147, 155, 161, 161, 162, 162, 167, 172, 173, 173, 175, 175, 182, 182, 187, 188, 190, 190, 192, 192, 192, 197, 203, 203, 203, 207, 210, 210, 210, 210, 217, 217, 217, 228, 229, 229, 231, 231, 231, 240, 240, 240, 249, 255, 255, 256, 256, 257, 273, 275, 275, 280, 293, 293, 299, 303, 303, 316, 316, 318, 318, 319, 319, 323, 352, 368, 375, 375, 383, 383, 386, 418, 420, 420, 478, 478, 499, 499, 499, 499], "X": [101, 101, 128, 128, 130, 130, 152, 153, 153, 154, 154, 155, 155, 166, 166, 171, 175, 178, 180, 180, 182, 188, 188, 190, 193, 193, 193, 197, 200, 200, 205, 208, 209, 209, 217, 219, 220, 220, 220, 220, 224, 226, 226, 231, 231, 232, 232, 233, 240, 244, 244, 249, 254, 254, 263, 264, 279, 282, 291, 295, 295, 296, 297, 297, 297, 311, 315, 321, 321, 326, 326, 341, 379, 379, 380, 380, 381, 384, 416, 422, 422, 480, 489, 491, 491, 494, 505]}, "dispersion_cm-1": {"(ζ, 0, 0)": {"ζ = 0": [0, 0, 0, 142, 142, 161, 161, 161, 161, 161, 161, 165, 165, 165, 167, 167, 167, 169, 169, 169, 175, 178, 178, 193, 193, 193, 207, 207, 207, 207, 207, 207, 210, 210, 210, 210, 210, 219, 219, 219, 226, 226, 226, 226, 226, 240, 240, 240, 246, 246, 246, 247, 247, 247, 258, 265, 265, 265, 288, 291, 317, 317, 317, 317, 317, 321, 321, 321, 321, 330, 330, 330, 362, 362, 362, 387, 387, 387, 418, 418, 418, 464, 494, 494, 494, 505, 505], "ζ = 1/2*": [61, 61, 104, 135, 143, 143, 145, 150, 157, 157, 162, 162, 162, 169, 171, 171, 174, 176, 177, 180, 181, 181, 181, 184, 184, 197, 197, 197, 200, 204, 204, 205, 210, 210, 213, 213, 217, 218, 222, 222, 224, 227, 227, 228, 228, 231, 231, 239, 242, 242, 243, 258, 258, 259, 263, 264, 276, 276, 285, 290, 290, 302, 314, 315, 315, 316, 318, 321, 321, 322, 322, 339, 369, 369, 371, 385, 386, 386, 418, 420, 420, 469, 493, 493, 494, 500, 505], "ζ = 1": [101, 101, 128, 128, 130, 130, 152, 153, 153, 154, 154, 155, 155, 166, 166, 171, 175, 178, 180, 180, 182, 188, 188, 190, 193, 193, 193, 197, 200, 200, 205, 208, 209, 209, 217, 219, 220, 220, 220, 220, 224, 226, 226, 231, 231, 232, 232, 233, 240, 244, 244, 249, 254, 254, 263, 264, 279, 282, 291, 295, 295, 296, 297, 297, 297, 311, 315, 321, 321, 326, 326, 341, 379, 379, 380, 380, 381, 384, 416, 422, 422, 480, 489, 491, 491, 494, 505]}, "(ζ, ζ, 0)": {"ζ = 0": [0, 0, 0, 142, 142, 161, 161, 161, 161, 161, 161, 165, 165, 165, 167, 167, 167, 169, 169, 169, 175, 178, 178, 193, 193, 193, 207, 207, 207, 207, 207, 207, 210, 210, 210, 210, 210, 219, 219, 219, 226, 226, 226, 226, 226, 240, 240, 240, 246, 246, 246, 247, 247, 247, 258, 265, 265, 265, 288, 291, 317, 317, 317, 317, 317, 321, 321, 321, 321, 330, 330, 330, 362, 362, 362, 387, 387, 387, 418, 418, 418, 464, 494, 494, 494, 505, 505], "ζ = 1/2*": [83, 87, 128, 129, 134, 136, 140, 151, 154, 155, 157, 157, 167, 167, 172, 174, 174, 174, 178, 180, 182, 183, 187, 190, 190, 192, 192, 196, 198, 201, 204, 207, 210, 210, 211, 215, 216, 216, 221, 223, 223, 225, 226, 229, 230, 230, 235, 236, 246, 249, 249, 253, 256, 259, 264, 265, 275, 275, 284, 291, 294, 297, 302, 306, 307, 317, 317, 318, 321, 322, 326, 351, 370, 372, 373, 384, 385, 386, 419, 420, 420, 474, 486, 491, 498, 499, 502], "ζ = 1": [101, 101, 128, 128, 130, 130, 152, 153, 153, 154, 154, 155, 155, 166, 166, 171, 175, 178, 180, 180, 182, 188, 188, 190, 193, 193, 193, 197, 200, 200, 205, 208, 209, 209, 217, 219, 220, 220, 220, 220, 224, 226, 226, 231, 231, 232, 232, 233, 240, 244, 244, 249, 254, 254, 263, 264, 279, 282, 291, 295, 295, 296, 297, 297, 297, 311, 315, 321, 321, 326, 326, 341, 379, 379, 380, 380, 381, 384, 416, 422, 422, 480, 489, 491, 491, 494, 505]}, "(ζ, ζ, ζ)": {"ζ = 0": [0, 0, 0, 142, 142, 161, 161, 161, 161, 161, 161, 165, 165, 165, 167, 167, 167, 169, 169, 169, 175, 178, 178, 193, 193, 193, 207, 207, 207, 207, 207, 207, 210, 210, 210, 210, 210, 219, 219, 219, 226, 226, 226, 226, 226, 240, 240, 240, 246, 246, 246, 247, 247, 247, 258, 265, 265, 265, 288, 291, 317, 317, 317, 317, 317, 321, 321, 321, 321, 330, 330, 330, 362, 362, 362, 387, 387, 387, 418, 418, 418, 464, 494, 494, 494, 505, 505], "ζ = 1/4*": [54, 54, 89, 136, 136, 147, 152, 152, 159, 159, 160, 164, 164, 165, 170, 170, 174, 176, 176, 176, 181, 181, 185, 187, 187, 191, 199, 200, 200, 205, 205, 207, 207, 210, 213, 215, 215, 218, 218, 220, 224, 227, 227, 229, 229, 230, 236, 238, 238, 247, 247, 258, 258, 260, 260, 265, 268, 268, 286, 291, 300, 309, 309, 312, 317, 317, 320, 320, 320, 324, 324, 342, 366, 368, 368, 386, 386, 387, 418, 419, 419, 468, 489, 495, 495, 503, 503], "ζ = 1/2": [100, 100, 108, 108, 140, 142, 147, 147, 155, 161, 161, 162, 162, 167, 172, 173, 173, 175, 175, 182, 182, 187, 188, 190, 190, 192, 192, 192, 197, 203, 203, 203, 207, 210, 210, 210, 210, 217, 217, 217, 228, 229, 229, 231, 231, 231, 240, 240, 240, 249, 255, 255, 256, 256, 257, 273, 275, 275, 280, 293, 293, 299, 303, 303, 316, 316, 318, 318, 319, 319, 323, 352, 368, 375, 375, 383, 383, 386, 418, 420, 420, 478, 478, 499, 499, 499, 499]}}, "density_of_states": {"bin_width_cm-1": 40, "percent_of_modes": [0, 1, 2, 10, 20, 22, 11, 12, 5, 7, 3, 1, 6]}, "mean_frequency_cm-1": 256, "mean_frequency_by_element_cm-1": {"Ti": 195, "Co": 238, "Si": 350}, "debye_temperature_of_the_mean_frequency_K": 492, "widest_gap_cm-1": 42, "branch_groups": [{"branches": 72, "range_cm-1": [0, 353], "kinetic_energy_percent": {"Co": 61, "Ti": 25, "Si": 14}}, {"branches": 6, "range_cm-1": [362, 387], "kinetic_energy_percent": {"Si": 68, "Co": 27}}, {"branches": 3, "range_cm-1": [416, 422], "kinetic_energy_percent": {"Si": 64, "Co": 36}}, {"branches": 6, "range_cm-1": [464, 505], "kinetic_energy_percent": {"Si": 81, "Co": 19}}], "zero_point_energy_meV_per_atom": 47.7, "vibrational_free_energy_meV_per_atom": {"50 K": 48, "100 K": 46, "200 K": 36, "298 K": 16, "600 K": -84, "1000 K": -275}, "vibrational_entropy_J_per_K_mol_atoms": {"50 K": 0.7, "100 K": 4.8, "200 K": 15.1, "298 K": 23.2, "600 K": 39.4, "1000 K": 51.8}, "isochoric_heat_capacity_J_per_K_mol_atoms": {"50 K": 2.5, "100 K": 10.2, "200 K": 18.8, "298 K": 21.7, "600 K": 24.1, "1000 K": 24.6}, "isochoric_specific_heat_at_298_K_J_per_g_K": 0.442, "mean_on_site_force_constant_N_per_m": {"Ti": 114, "Co": 219, "Si": 222}, "rms_displacement_along_one_axis_at_298_K_Å": {"Ti": 0.072, "Co": 0.059, "Si": 0.063}, "rms_displacement_along_one_axis_at_0_K_Å": {"Ti": 0.044, "Co": 0.037, "Si": 0.044}}, "structure": {"cell": {"a": 11.077}, "sites": [["Ti", "24e", 0.2938, 0, 0], ["Co", "32f", 0.1188, 0.1188, 0.1188], ["Co", "32f", 0.3292, 0.3292, 0.3292], ["Si", "4a", 0, 0, 0], ["Si", "24d", 0, 0.25, 0.25]], "relaxed_in": "r²SCAN", "starting_structure": "a calculated one from the Materials Project"}, "ground_state": {"method": "r²SCAN", "program": "dft", "energy_above_hull_meV_per_atom": 69, "magnetic_order": "antiferromagnetic"}, "notes_on_the_results": {"notes": ["The zone's boundary is listed only where a wave doubles the cell. The softest mode there has 68% of its kinetic energy on Co, 19% on Ti and 14% on Si, and moves the atoms mostly across the wavevector.", "The forces are those of its calculated antiferromagnetic order at 0 K."]}, "run_times": {"this_property": ["r²SCAN single point, 29 runs (spin-polarised): from 42 s (29 atoms, 6×6×6 k-mesh) to 22 min (58 atoms, 108 k-points) on 16 vCPUs, summing to 4.9 h.", "phonopy, phonon spectrum and thermal properties from given force constants (29 atoms): 3 s on 4 vCPUs (AMD EPYC).", "phonopy, phonon density of states from given force constants (29 atoms): 2 s on 4 vCPUs (AMD EPYC).", "phonopy, phonon dispersion from given force constants (29 atoms): 3 s on 4 vCPUs (AMD EPYC).", "Together these used 78 vCPU-hours."]}}